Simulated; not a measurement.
{"formula": "CaSe", "space_group": "R3m", "property": "band gap", "method": {"name": "HSE06, without phonons or spin–orbit coupling, but for the values that name the coupling", "program": "dft", "known_error": "In our tests on 150 semiconductors to which it gave 1 to 4 eV, HSE06 missed the measured gap by 0.3 eV on average, and was up to about 1 eV too narrow in ionic ones."}, "notes": ["The change that spin–orbit coupling makes to the gap is from HSE06 made self-consistent with it.", "In our tests on 16 gaps under 4 eV, HSE06 with the coupling was 0.2 eV narrower than measured on average, and it can be 1 eV narrower in an ionic crystal.", "Coordinates of k are in the reciprocal axes of the conventional cell."], "structure": {"cell": {"a": 4.1, "c": 21.521}, "sites": [["Ca", "3a", 0, 0, 0], ["Ca", "3a", 0, 0, 0.1693], ["Se", "3a", 0, 0, 0.4161], ["Se", "3a", 0, 0, 0.5863]], "relaxed_in": "r²SCAN+rVV10", "starting_structure": "a calculated one from the Alexandria database"}, "values": {"band_gap_eV": 3.12, "gap_type": "indirect", "valence_top_at": "Γ", "conduction_bottom_at": "zone-boundary point k = (0, 0.5, 1)", "least_direct_gap_eV": 3.79, "least_direct_gap_at": "Γ", "band_gap_with_spin_orbit_eV": 2.99, "valence_top_with_spin_orbit_at": "zone-boundary point k = (0, 0, 1.5)", "least_direct_gap_with_spin_orbit_eV": 3.72}, "measured": ["Measured on CaSe (NaCl type, Fm-3m): band gap 3.85 eV (single crystal, 2 K, indirect, X conduction band to Γ valence band).", "Measured on CaSe (NaCl type, Fm-3m): band gap 3.85 eV (single crystal, 2 K, indirect, X conduction band to Gamma valence band).", "Measured on CaSe (Fm-3m): band gap 3.85 eV.", "Measured on CaSe (phase not stated): smallest direct gap 4.9 eV (2 K, at X).", "Measured on CaSe (NaCl type, Fm-3m): smallest direct gap 4.9 eV (single crystal, 2 K, direct gap at X point).", "Measured on CaSe (NaCl structure, Fm-3m): smallest direct gap 4.9 eV (2 K, at X)."], "ground_state": {"method": "r²SCAN+rVV10", "program": "dft", "energy_above_hull_meV_per_atom": 110, "band_gap_eV": 2.57, "magnetic_order": "none"}, "notes_on_the_results": {"notes": ["The remaining notes are on the crystal's structure and ground state.", "The crystal lies 110 meV per atom above another structure of this formula, a measured one (COD 9008607) in space group Fm-3m."]}, "run_times": {"this_property": ["HSE06 single point with band energies (4 atoms, 108 k-points, bands at 3 k-points): 9 s on 16 vCPUs (AMD EPYC).", "r²SCAN+SOC single point with band energies (4 atoms, 64 k-points, with a search for the band edges over many further k-points): 8 s on 16 vCPUs (Intel Xeon).", "HSE06+SOC single point with band energies (4 atoms, 108 k-points, bands at 1 k-point): 28 s on 16 vCPUs (AMD EPYC).", "r²SCAN single point, 2 runs (4 atoms): 4 s (108 k-points) and 8 s (392 k-points) on 4 vCPUs (Intel Xeon).", "r²SCAN single point with band energies, 2 runs (4 atoms, 108 k-points): 5 s (bands at 8 k-points) and 8 s (bands at 68 k-points) on 4 vCPUs (Intel Xeon).", "Together these used 14 vCPU-minutes."]}}